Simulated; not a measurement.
{"formula": "YMg3Pd", "space_group": "P2_1/m", "property": "orbital make-up of the electronic states", "method": {"name": "r²SCAN, with Löwdin's projections of the states", "program": "our DFT code", "known_error": "In our tests on 61 crystals, our DFT code and VASP agreed within 0.05 eV on a centre and 1 point on a share nine times in ten, but another choice of orbitals often changes a share by 10 to 60% of itself, and typically moves a centre by 0.1 eV, or by 0.3 for an early metal's d and 0.7 for a metal's p."}, "notes": ["Our DFT code projects the states on free atoms' orbitals, made orthogonal by Löwdin's method, and our own script averages over energy, so counts and shares are approximate.", "A shell's centre is the mean energy of the middle 80% of its filled states, over all its element's atoms, and its marks are the means around their 10% and 90% points. Its count includes its share of the bonds, so a formally empty shell has one too.", "Energies are from the Fermi level, and states are counted down to −12 eV, or −17 for Y 4d. A shell may have gaps between its marks, so its centre is a mean and needn't be a level. Weight in a distant band can pull a mark far out, and the centre too.", "Densities of states are of both spins, and are converged to about 5%, except beside narrow peaks and in dips. Those at the Fermi level are averaged over about 0.1 eV, so beside a steep edge they take in its tail.", "The d shell of Y is wide enough to take in part of the neighbours' states, so its weight in the filled states and at the Fermi level can be too high."], "caution": "Some of these results are doubtful; see the notes after them.", "structure": {"cell": {"a": 5.44, "b": 5.817, "c": 7.417, "beta": 108.01}, "sites": [["Y", "2e", 0.1028, 0.25, 0.3932], ["Mg", "2e", 0.0272, 0.25, 0.8963], ["Mg", "4f", 0.4953, 0, 0.7962], ["Pd", "2e", 0.669, 0.25, 0.5356]], "relaxed_in": "r²SCAN", "starting_structure": "a calculated one from the Alexandria database"}, "values": {"filled_shells": {"Y 4d": {"electrons_per_atom": 2.4, "centre_eV": -1.89, "lower_mark_eV": -4.1, "upper_mark_eV": -0.3}, "Pd 4d": {"electrons_per_atom": 9.5, "centre_eV": -3.49, "lower_mark_eV": -4.1, "upper_mark_eV": -2.6}}, "states_at_the_fermi_level_per_eV_per_atom": 0.46, "mean_states_per_eV_per_atom_in_ranges_from_the_fermi_level": {"−1.5 to 0 eV": 0.47, "−0.3 to 0 eV": 0.5, "0 to 0.3 eV": 0.46, "0 to 1.5 eV": 0.56}, "shares_at_the_fermi_level_percent": {"Y 4d": 39, "Pd 4d": 4, "the rest": 57}, "states_at_the_fermi_level_per_eV_per_atom_of_its_element": {"Y 4d": 0.88, "Pd 4d": 0.098}}, "ground_state": {"method": "r²SCAN", "program": "our DFT code", "energy_above_hull_meV_per_atom": 28, "magnetic_order": "none"}, "notes_on_the_results": {"notes": ["Within 1.5 eV of the Fermi level the density of states, per eV and atom and averaged over about 0.1 eV, is highest (0.72) at +1.40 eV. Within 1.5 eV of the Fermi level it is lowest (0.39) at the lower end of that range.", "The rest of the states lies in shells that aren't named, such as most elements' outer s, or in no orbital, as between the atoms. At the Fermi level it is so large that the named shells are a poor description. Most metals' empty p shells aren't projected on, so their neighbours' counts and shares take in part of that weight."]}, "run_times": {"this_property": ["Our DFT code, r²SCAN single point with density of states (10 atoms, 210 k-points, 1,560-point k-mesh for the density of states): 40 s on 16 vCPUs (AMD EPYC)."]}}